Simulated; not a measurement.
{"series": "CH2COH* → CHCOH* + H*, on the clean faces of conductors", "what_changes": "the face", "about": "These values are gathered from the members' own records, and the series may have further members that aren't given here. A pair of members is compared in the methods that have both. The methods disagree on it if two put it in opposite orders, each by more than any stated margin, and it's otherwise too close to tell if one is within that margin. Signs are counted likewise. A percentage is null where the mean size is within the margin. Agreement between methods doesn't show that they're right.", "quantities": [{"quantity": "the reaction's energy, in eV", "methods_and_checks": ["Plane-wave PAW DFT. rev-vdW-DF2 made the structures and vibrations, from starts that learned potentials proposed, and r²SCAN+rVV10, optB88-vdW and RPBE are single points on those structures. optB88-vdW is close kin to rev-vdW-DF2, so their agreement shows little, and RPBE has no dispersion, so it binds large fragments too weakly. A star marks what is adsorbed. Each fragment is alone in its cell on a clean face, where a film that grows is crowded and rough. Energies are electronic, with no zero-point energy unless they say so. Against 9 binding energies of H, O and small molecules on Ru, Rh and Ir, derived from measurements, the mean absolute error was 0.33 eV (29% of the mean size) in rev-vdW-DF2, 0.49 (43%) in r²SCAN+rVV10, 0.33 (29%) in optB88-vdW and 0.29 (25%) in RPBE. In rev-vdW-DF2, all of them were too strong. RPBE's error is mostly that of NH₃ and two alkanes, which it binds too weakly or not at all. In rev-vdW-DF2, 7 differences between them of over 0.2 eV (0.61 on average) were 25% off, and 100% had the right sign. So rev-vdW-DF2 missed our pass mark (0.2 eV and 25%, with differences under 50% off and 85% right in sign). Trends between faces are barely tested. No measured case had a halogen, a precursor or a large ligand, or was on Mo or a compound."], "members": [{"member": "Ni(111)", "rev-vdW-DF2": -0.63, "r²SCAN+rVV10": -0.61, "optB88-vdW": -0.56, "RPBE": -0.53}, {"member": "Rh(111)", "rev-vdW-DF2": -0.39, "r²SCAN+rVV10": -0.51, "optB88-vdW": -0.3, "RPBE": -0.33}], "agreement": {"margin": 0.05, "all methods but RPBE": {"on_each_member's_sign": {"agree": 2, "disagree": 0}, "on_each_pair's_order": {"agree": 1, "disagree": 0}}, "all methods": {"on_each_member's_sign": {"agree": 2, "disagree": 0}, "on_each_pair's_order": {"agree": 1, "disagree": 0}}, "r²SCAN+rVV10 against rev-vdW-DF2": {"on_each_member's_sign": {"agree": 2, "disagree": 0}, "on_each_pair's_order": {"agree": 1, "disagree": 0}, "mean_difference": -0.05, "mean_absolute_difference_as_percent_of_the_mean_size": 13.7, "mean_absolute_difference_in_changes_between_members_as_percent_of_their_mean_size": 58.3}, "optB88-vdW against rev-vdW-DF2": {"on_each_member's_sign": {"agree": 2, "disagree": 0}, "on_each_pair's_order": {"agree": 1, "disagree": 0}, "mean_difference": 0.08, "mean_absolute_difference_as_percent_of_the_mean_size": 15.7, "mean_absolute_difference_in_changes_between_members_as_percent_of_their_mean_size": 8.3}, "RPBE against rev-vdW-DF2": {"on_each_member's_sign": {"agree": 2, "disagree": 0}, "on_each_pair's_order": {"agree": 1, "disagree": 0}, "mean_difference": 0.08, "mean_absolute_difference_as_percent_of_the_mean_size": 15.7, "mean_absolute_difference_in_changes_between_members_as_percent_of_their_mean_size": 16.7}}}, {"quantity": "the barrier, as the rise from the reactants to the highest of them, the top and the products, in eV", "methods_and_checks": ["Plane-wave PAW DFT. rev-vdW-DF2 made the structures and vibrations, from starts that learned potentials proposed, and r²SCAN+rVV10, optB88-vdW and RPBE are single points on those structures. optB88-vdW is close kin to rev-vdW-DF2, so their agreement shows little, and RPBE has no dispersion, so it binds large fragments too weakly. A star marks what is adsorbed. Each fragment is alone in its cell on a clean face, where a film that grows is crowded and rough. Energies are electronic, with no zero-point energy unless they say so. Against 15 barriers of small molecules on Ru, Rh, Ir and NiAl, derived from measurements (three are those of functionals that match molecular beams, one of them RPBE), the mean absolute error was 0.41 eV (46% of the mean size) in rev-vdW-DF2, 0.50 (55%) in r²SCAN+rVV10, 0.35 (39%) in optB88-vdW and 0.16 (18%) in RPBE. On average rev-vdW-DF2 put the 7 from the gas 0.56 eV (77%) too low, the 5 splittings on the surface 0.29 eV (31%) too low and the 3 recombinations 0.28 eV (22%) too high. In rev-vdW-DF2, 29 differences between them of over 0.2 eV (0.87 on average) were 58% off, and 86% had the right sign. So rev-vdW-DF2 missed our pass mark (0.2 eV and 25%, with differences under 50% off and 85% right in sign). RPBE met it. Trends between faces are barely tested. No measured case had a halogen, a precursor or a large ligand, or was on Mo or a silicide."], "members": [{"member": "Ni(111)", "note": "The saddle's mode hardly changes the reacting C–H distance, so it's mainly another motion, such as a turn, a slide or an approach to the slab.", "rev-vdW-DF2": 0.22, "r²SCAN+rVV10": 0.24, "optB88-vdW": 0.28, "RPBE": 0.28}, {"member": "Rh(111)", "rev-vdW-DF2": 0.25, "r²SCAN+rVV10": 0.18, "optB88-vdW": 0.35, "RPBE": 0.32}], "agreement": {"margin": 0.05, "all methods but RPBE": {"on_each_member's_sign": {"agree": 2, "disagree": 0}, "on_each_pair's_order": {"agree": 0, "disagree": 1}}, "all methods": {"on_each_member's_sign": {"agree": 2, "disagree": 0}, "on_each_pair's_order": {"agree": 0, "disagree": 1}}, "r²SCAN+rVV10 against rev-vdW-DF2": {"on_each_member's_sign": {"agree": 2, "disagree": 0}, "on_each_pair's_order": {"agree": 0, "disagree": 0, "too_close_to_tell": 1}, "mean_difference": -0.025, "mean_absolute_difference_as_percent_of_the_mean_size": 19.1, "mean_absolute_difference_in_changes_between_members_as_percent_of_their_mean_size": null}, "optB88-vdW against rev-vdW-DF2": {"on_each_member's_sign": {"agree": 2, "disagree": 0}, "on_each_pair's_order": {"agree": 0, "disagree": 0, "too_close_to_tell": 1}, "mean_difference": 0.08, "mean_absolute_difference_as_percent_of_the_mean_size": 34.0, "mean_absolute_difference_in_changes_between_members_as_percent_of_their_mean_size": null}, "RPBE against rev-vdW-DF2": {"on_each_member's_sign": {"agree": 2, "disagree": 0}, "on_each_pair's_order": {"agree": 0, "disagree": 0, "too_close_to_tell": 1}, "mean_difference": 0.065, "mean_absolute_difference_as_percent_of_the_mean_size": 27.7, "mean_absolute_difference_in_changes_between_members_as_percent_of_their_mean_size": null}}}]}